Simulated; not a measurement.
{"property": "capture of carriers at a defect's level", "host": "monoclinic HfO₂", "formula": "HfO2", "space_group": "P2_1/c", "defect": "an interstitial H next to an interstitial H", "symbol": "H_i–H_i", "level": "(-1/-2)", "method": "Every value is calculated by DFT, and not measured, in our plane-wave PAW DFT code. Each is under its method's name: the screened hybrid HSE06; DD-r²SCAN, which is r²SCAN with a share of 1/ε∞ = 0.22 of unscreened exact exchange; the middle-range hybrid HISS; or plain r²SCAN, whose gap is too narrow. The cell has 144 sites, on r²SCAN's lattice, with one mean-value k-point and smooth cutoffs centred on 510 eV (HSE06 and HISS) and 540 eV (DD-r²SCAN and r²SCAN). Each charge's start came from a search of many sites, shapes and spins in r²SCAN and HSE06, on an earlier build. HSE06 relaxed those starts. To find two states that a downhill path joins, one charge's structure is then given the other charge and relaxed. Each method relaxed both states at those spins, and followed each along the line through the minima, with closed shells kept unpolarised. Lower electronic states were searched for at both minima's structures, and not at the other points. The points take a looser SCF tolerance than the default, which moved a test's energy by under 0.2 meV. Where the carrier leaves its orbital on the defect, the difference of the two curves is extended as a straight line. Levels have Kumagai and Oba's correction (Phys. Rev. B 89, 195205), and count from that method's own band edges. The ions beyond the cell are added, as a second vibration that a point charge displaces, to the relaxation energies, Huang–Rhys factors, light, barriers and cross-sections. Cross-sections follow Alkauskas, Yan and Van de Walle (Phys. Rev. B 90, 075202), on each method's anharmonic curves. All take HSE06's electron–phonon coupling with the bands within 26 meV of the edge, uncorrected for the cell's charge, and a point charge's Sommerfeld factor at HSE06's harmonic mean mass. That analysis is by our own code. There is no spin–orbit coupling, dispersion term, vibrational entropy or narrowing of the gap by vibrations.", "lab_check": {"result": "This kind missed most of the marks that were set before it was compared with measurements. Only its levels passed. The figures are HSE06's, mostly for Si, Ge and GaN, and no gate oxide or silicon nitride was checked.", "levels": "Passed in HSE06 and DD-r²SCAN, and missed in the other two. 55 of 57 were found, and missed by 0.13 eV on average (10% of the gap), and by up to 0.67. DD-r²SCAN's missed by 0.13, HISS's by 0.18 and r²SCAN's by 0.28. Differences within a host missed by 0.14 eV, which is 90% of their mean size, though those over 0.2 eV had the right sign in 93% of pairs. The only three in oxides (Ga₂O₃ and ZnO) were all about 0.4 eV too shallow (34 to 71% of their depth). HSE06's gaps of GaN and AlN are 8% too narrow, and the other hybrids' 5 to 16% too wide. Oxides' gaps may be further off.", "relaxation_energies": "Missed. 20 were too large by 0.17 eV on average (53% of the measured mean), as an offset and not a factor, and the other hybrids' were larger still. In GaN about 0.07 eV of that comes from how the measured ones are defined. Changes within a host were good to 28%, and those over 0.1 eV had the right sign in 96% of pairs. Ten phonon energies were 37% too low, largely as they leave out the ions beyond the cell.", "light": "Missed. All 16 energies were too low, by 0.45 eV on average (17%; DD-r²SCAN's missed by 12% and HISS's by 11%) and by up to 1.3 in ZnO, though changes over 0.2 eV within a host all had the right sign. Ten widths in GaN were within 11% on average, but their order was unreliable.", "cross_sections": "Missed badly. 30 of 44 got a value. The 16 that release under three times their relaxation energy were off by a median factor of 10, and by up to 10⁵. The other 14 were off by a median factor of about 6,000, and by up to 10¹⁰ or more, nearly all too low, as were all 7 at attractive centres.", "barriers": "Missed. The cross-sections' own had a value for only 11, which missed by 0.02 eV on average, or as much as their size. Of the 16 classical barriers on the curves, 8 were under 0.1 eV, and the rest were 0.12 to 2.3 eV. So a high barrier or a small cross-section here doesn't show that the real capture is slow."}, "known_error": "A random sample, of 69 levels of 25 defects, was repeated in HSE06 in a cell about twice as large, at one k-point. In gaps over 2 eV the levels moved by 0.3% of the gap on average, the relaxation energies by 1.5% of their mean and the barriers by 5% of theirs. In narrower gaps those were 1.3%, 7% and 27%, the last mostly in a few cases. Cross-sections typically moved under twofold, but at worst by over 10⁵ (in Ge). By the later, fuller set of those repeats, about one in nine distances between the minima, and one in seven Huang–Rhys factors, moved by 10% or more. Searching 26 crossings in all coordinates changed their barriers by about 20% of their mean, and lowered 5 by over 0.1 eV. In a small cell, VASP's HSE06 repeated 172 sums of the two relaxation energies to 0.3% of their mean in the wider gaps, and to 0.5% in the narrower. In one more it ended in another electronic state, and was 55% higher. A barrier that rests on an extended curve is rough. Searching 61 defects again, with three times the random moves, found a lower state at 7 of their 183 stable charges (4%).", "definitions": "Q is the mass-weighted distance along the straight line from the higher charge's minimum (x = 0) to the lower's (x = 1). A charge's relaxation energy is its energy at the other's structure above its own minimum. Its phonon energy is from the cell's curvature along Q about that minimum, and its Huang–Rhys factor counts the phonons in its relaxation. A barrier on the curves is the least classical energy at which the two states meet, with the carrier at its band's edge. Tunnelling or a crossing off the line can make a real activation energy far lower, and a repulsive centre's field adds to it. Marcus's is (released − λ)²/4λ, for the mean relaxation energy λ, where the two are within twofold. A capture is inverted if it releases more than the final charge's relaxation energy. Light's energies are vertical ones, between the level and that band's edge. They're given where they lie in the gap and both charges keep the carrier on the defect, and don't show that it glows. A width is at half height, for a Gaussian. It takes one vibration along the line for all those in the cell, and so is narrower than they would give wherever soft and stiff ones both take part. A cross-section is for direct capture by many phonons alone, into one final structure, and is the coefficient over √(3kT/m), with the density-of-states mass. It leaves out capture through excited or hydrogen-like states, other vibrations, Auger capture and light, so a real one can be far larger. The carrier is taken to be in its band, though many oxides trap holes by themselves. A host's atom between the sites, with an empty site beside it, has sometimes just swung aside by about 1 Å, with its bonds whole. A small v is a vacancy.", "notes_with_values_in_HSE06_unless_they_name_another_method": ["In this host HSE06 traps a hole with no defect, about 0.11 eV from its band's edge. So a defect binds one only by as much as its level is deeper than that.", "Some of these results are doubtful; see the notes after them."], "band_gap_eV": {"HSE06": 5.72, "DD-r²SCAN": 6.58, "HISS": 6.58, "r²SCAN": 4.59}, "level_above_valence_band_eV": {"HSE06": 3.81, "DD-r²SCAN": 4.29, "HISS": 4.44, "r²SCAN": 3.12}, "distance_between_the_minima_u½Å": {"HSE06": 4.69, "DD-r²SCAN": 4.7, "HISS": 4.67, "r²SCAN": 4.71}, "longest_move_of_an_atom_Å": {"HSE06": 0.96, "DD-r²SCAN": 0.93, "HISS": 0.94, "r²SCAN": 0.92}, "part_of_each_relaxation_energy_from_ions_beyond_the_cell_eV": 0.28, "states": [{"charge": -1, "net_spin_μB": 1, "structure_in_HSE06": "One H lies between the sites, with 1 H at 0.84 Å, 1 Hf at 2.04 Å and 5 O at 2.11 to 2.37 Å. One H lies between the sites, with 1 H at 0.84 Å, 1 Hf at 2.04 Å and 5 O at 2.11 to 2.37 Å. Those two atoms are 0.84 Å apart.", "relaxation_energy_eV": {"HSE06": 2.51, "DD-r²SCAN": 2.61, "HISS": 2.81, "r²SCAN": 2.29}, "phonon_energy_meV": {"HSE06": 119, "DD-r²SCAN": 108, "HISS": 109, "r²SCAN": 117}, "Huang_Rhys_factor": {"HSE06": 22.0, "DD-r²SCAN": 25.0, "HISS": 27.0, "r²SCAN": 21.0}}, {"charge": -2, "net_spin_μB": 0, "structure_in_HSE06": "One H lies between the sites, with 2 Hf at 2.01 to 2.03 Å and 4 O at 2.14 to 2.25 Å. One H lies between the sites, with 2 Hf at 2.01 to 2.03 Å and 4 O at 2.14 to 2.25 Å. Those two atoms are 2.72 Å apart.", "relaxation_energy_eV": {"HSE06": 2.22, "DD-r²SCAN": 2.33, "HISS": 2.45, "r²SCAN": 1.95}, "phonon_energy_meV": {"HSE06": 40, "DD-r²SCAN": 40, "HISS": 41, "r²SCAN": 39}, "Huang_Rhys_factor": {"HSE06": 51.0, "DD-r²SCAN": 55.0, "HISS": 57.0, "r²SCAN": 46.0}}], "electron_capture": {"reaction": "H_i–H_i(-1) + e⁻ → H_i–H_i(-2)", "centre": "repulsive", "energy_released_eV": {"HSE06": 1.91, "DD-r²SCAN": 2.29, "HISS": 2.14, "r²SCAN": 1.46}, "barrier_rests_on_an_extended_curve_in": "r²SCAN", "barrier_on_the_curves_eV": {"HSE06": 0.06, "DD-r²SCAN": 0.0, "HISS": 0.05}, "Marcus's_barrier_eV": {"HSE06": 0.02, "DD-r²SCAN": 0.0, "HISS": 0.02, "r²SCAN": 0.05}, "absorbed_light_that_frees_the_carrier_eV": {"HSE06": 4.42, "DD-r²SCAN": 4.9, "HISS": 4.95, "r²SCAN": 3.75}, "direct_multiphonon_cross_section_at_300_K_cm²": {"HSE06": 3.1e-16, "DD-r²SCAN": 1.1e-15, "HISS": 3.9e-16, "r²SCAN": 5.1e-18}, "its_range_among_the_hybrids_in_decades": 0.6, "in_HSE06": {"coupling_eV_per_u½Å": 0.042, "coupling_taken_at": "H_i–H_i(-2)", "Sommerfeld_factor_at_300_K": 0.009, "coefficient_at_300_K_cm³_per_s": 2.9e-09, "cross_section_cm²": {"150 K": 7.3e-17, "450 K": 6.5e-16}, "its_activation_energy_near_300_K_eV": 0.05}}, "hole_capture": {"reaction": "H_i–H_i(-2) + h⁺ → H_i–H_i(-1)", "centre": "attractive", "energy_released_eV": {"HSE06": 3.81, "DD-r²SCAN": 4.29, "HISS": 4.44, "r²SCAN": 3.12}, "Marcus's_barrier_eV": {"HSE06": 0.22, "DD-r²SCAN": 0.34, "HISS": 0.31, "r²SCAN": 0.12}, "emitted_light_eV": {"HSE06": 1.3, "DD-r²SCAN": 1.68, "HISS": 1.63, "r²SCAN": 0.84}, "its_width_at_0_K_eV": {"HSE06": 0.47, "DD-r²SCAN": 0.48, "HISS": 0.49, "r²SCAN": 0.44}, "doubts_on_the_cross_section": "The coupling along the line is very weak, as it is where symmetry forbids it, so other vibrations, or a band just past the edge, may carry the capture. With the coupling at H_i–H_i(-2) instead, HSE06 gives under 1e-24 cm². An attractive centre often captures much faster through its hydrogen-like states.", "direct_multiphonon_cross_section_at_300_K_cm²": {"HSE06": 7.4e-23, "DD-r²SCAN": "under 1e-24", "HISS": "under 1e-24", "r²SCAN": 6.2e-20}, "in_HSE06": {"coupling_eV_per_u½Å": 0.0002, "coupling_taken_at": "H_i–H_i(-1)", "Sommerfeld_factor_at_300_K": 30.0, "coefficient_at_300_K_cm³_per_s": 4.9e-16, "cross_section_cm²": {"150 K": 5.1e-23, "450 K": 2e-22}, "its_activation_energy_near_300_K_eV": 0.04}}, "agreement_between_methods": {"the_level_lies": {"in the gap's upper half": "HSE06, DD-r²SCAN, HISS and r²SCAN"}, "the_lower_barrier_on_the_curves_is": {"the electron's": "HSE06, DD-r²SCAN, HISS and r²SCAN"}, "the_electron's_capture_is": {"not inverted": "HSE06, DD-r²SCAN, HISS and r²SCAN"}, "the_hole's_capture_is": {"inverted": "HSE06, DD-r²SCAN, HISS and r²SCAN"}, "range_of_λ_among_the_hybrids_as_percent_of_its_mean": 10}, "atoms_in_HSE06": {"orbital_that_takes_the_carrier": "By Löwdin's projections at x = 0.44 and one k-point, which can make like atoms differ, it has 20% on H1 (mostly s), 20% on H2 (mostly s), 10% on Hf2 (mostly d) and 10% on Hf1 (mostly d), and 1% on the half of the atoms that is furthest from the defect.", "bonds_and_near_distances_that_change_most_Å_from_-1_to_-2": ["H1–H2 0.842 → 2.724", "Hf6–H1 3.353 → 2.417", "Hf5–H2 3.345 → 2.417", "Hf4–H1 2.696 → 2.005", "Hf3–H2 2.693 → 2.005", "Hf1–H1 2.482 → 3.070"], "columns": "atom | place at x = 0, in Å from the defect's middle | move to x = 1, in Å | moments at x = 0 and 1, in μB | Bader charges likewise", "nearest_atoms": ["H1 | 0.41 0.00 0.11 | 0.82 0.28 0.42 | 0.10 0.00 | -0.15 -0.53", "H2 | -0.41 0.00 -0.11 | -0.81 -0.28 -0.42 | 0.10 0.00 | -0.15 -0.53", "Hf1 | -1.64 -0.20 1.51 | -0.03 0.00 -0.07 | 0.20 0.00 | 2.65 2.70", "Hf2 | 1.64 0.20 -1.50 | 0.03 0.00 0.07 | 0.20 0.00 | 2.65 2.70", "O1 | 0.01 -1.00 -1.92 | 0.16 -0.06 -0.05 | 0.01 0.00 | -1.36 -1.35", "O2 | 0.00 1.00 1.92 | -0.16 0.06 0.05 | 0.01 0.00 | -1.36 -1.35", "O3 | 0.59 1.91 -0.92 | -0.05 -0.07 -0.01 | 0.01 0.00 | -1.36 -1.35", "O4 | -0.58 -1.91 0.93 | 0.05 0.07 0.01 | 0.01 0.00 | -1.36 -1.35", "O5 | -2.37 1.31 0.12 | -0.04 0.06 0.03 | 0.03 0.00 | -1.41 -1.40", "O6 | 2.38 -1.31 -0.12 | 0.04 -0.06 -0.03 | 0.03 0.00 | -1.41 -1.40", "Hf3 | -1.23 -2.38 -1.06 | 0.02 0.15 0.05 | 0.04 0.00 | 2.75 2.70", "Hf4 | 1.23 2.38 1.06 | -0.02 -0.15 -0.05 | 0.04 0.00 | 2.75 2.70", "O7 | -2.83 -1.27 -0.11 | -0.19 -0.07 0.05 | 0.02 0.00 | -1.42 -1.40", "O8 | 2.84 1.26 0.11 | 0.19 0.07 -0.05 | 0.02 0.00 | -1.42 -1.40", "Hf5 | -3.44 0.22 -1.50 | 0.05 -0.01 0.04 | 0.01 0.00 | 2.77 2.75", "Hf6 | 3.45 -0.22 1.51 | -0.05 0.01 -0.04 | 0.01 0.00 | 2.77 2.75"]}, "curves_in_HSE06": {"columns": "x | Q in u½Å | the cell's energy in eV above its own minimum, of H_i–H_i(-1) | of H_i–H_i(-2). Brackets mark a point that the curve leaves out, as one charge's electrons are changing their state there or before it, and a dash one that wasn't obtained.", "points": ["-0.17 | -0.79 | 1.445 | (3.698)", "-0.12 | -0.57 | 0.606 | (2.815)", "-0.11 | -0.51 | 0.460 | 2.652", "0.00 | 0.00 | 0.000 | 1.938", "0.11 | 0.52 | 0.185 | 1.697", "0.22 | 1.04 | 0.498 | 1.477", "0.33 | 1.56 | 0.805 | 1.207", "0.44 | 2.08 | 1.080 | 0.915", "0.56 | 2.61 | 1.322 | 0.632", "0.67 | 3.13 | 1.539 | 0.383", "0.78 | 3.65 | 1.746 | 0.183", "0.89 | 4.17 | 1.966 | 0.049", "1.00 | 4.69 | 2.224 | 0.000", "1.19 | 5.58 | 2.828 | 0.172", "1.35 | 6.32 | 3.558 | 0.628", "1.51 | 7.06 | 4.549 | 1.423", "1.66 | 7.81 | 5.872 | 2.625"]}, "host_crystal": {"primitive_cell_Å": ["5.1136 0.0000 -0.0068", "0.0000 5.1816 0.0000", "-0.8647 0.0000 5.2237"], "supercell_matrix": [[-1, 2, -1], [1, 2, 1], [2, -1, -1]], "nearest_image_Å": 12.4, "means_over_directions_in_r²SCAN": {"optical_permittivity": 4.55, "static_permittivity": 17.6, "mean_longitudinal_optical_phonon_meV": 83}, "masses_of_one_band_and_valley_in_HSE06": {"electron": {"density_of_states": 1.6, "harmonic_mean": 1.3}, "hole": {"density_of_states": 3.1, "harmonic_mean": 2.7}}}, "notes_on_the_results": {"notes_with_values_in_HSE06_unless_they_name_another_method": ["H_i–H_i(-1) is never the lowest charge (a negative U), by at least 0.93 eV: 0 and -2 are equal at 4.64 eV from the valence band's edge.", "This H_i–H_i(-2) lies 0.10 eV above the lowest that was found at that charge, and so is metastable. The level between the two charges' lowest states is at 3.71 eV from the valence band's edge.", "In the search for starts this pair at -2 lay above its separated parts at every Fermi level, so there it isn't bound, and would last only while they can't move.", "In HSE06, DD-r²SCAN, HISS and r²SCAN an atom moves by over 0.6 Å, so one straight vibration describes the change only roughly.", "In r²SCAN the curves leave out one or more points at or between the minima, from where the energy or slope breaks from their trend, so barriers beyond that are less sure."]}, "run_times": ["HSE06 relaxation and search for lower electronic states in our DFT code, 4 runs (146 atoms): 26 to 43 s each on one H200.", "HSE06 in our DFT code: both charges' relaxations, the points of both curves, and the searches for lower electronic states (146 atoms): 296 s on one H200.", "HSE06 relaxation of the perfect supercell, and band edges in the primitive cell, in our DFT code (144 atoms): 19 s on one H200.", "HSE06 electron–phonon couplings with the band edges in our DFT code (146 atoms): 164 s on one H200.", "DD-r²SCAN in our DFT code: both charges' relaxations, the points of both curves, and the searches for lower electronic states (146 atoms): 329 s on one H200.", "DD-r²SCAN relaxation of the perfect supercell, and band edges in the primitive cell, in our DFT code (144 atoms): 17 s on one H200.", "HISS in our DFT code: both charges' relaxations, the points of both curves, and the searches for lower electronic states (146 atoms): 377 s on one H200.", "HISS relaxation of the perfect supercell, and band edges in the primitive cell, in our DFT code (144 atoms): 49 s on one H200.", "r²SCAN in our DFT code: both charges' relaxations, the points of both curves, and the searches for lower electronic states (146 atoms): 1,245 s on 32 vCPUs (Intel Xeon).", "r²SCAN relaxation of the perfect supercell, and band edges in the primitive cell, in our DFT code (144 atoms): 20 s on 32 vCPUs (AMD EPYC)."]}